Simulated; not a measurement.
{"formula": "MgIn2Te4", "space_group": "I-4", "property": "electronic permittivity and Born charges", "method": {"name": "HSE06 perturbation theory, with the ions held, on the structure from r²SCAN+rVV10", "program": "dft", "known_error": "In our tests of HSE06 on 19 crystals without moments, the electronic permittivity was typically 2% from the measured one, and at worst 35% too low."}, "notes": ["Those differ slightly, which adds to the error of any difference between the runs, and can by itself fail a check.", "The indices and the reflectance, at normal incidence, hold well below the gap and above the vibrations, and the polarisability is by Clausius and Mossotti's relation. A single permittivity is a mean over directions, and the single index and the reflectance follow from the mean electronic permittivity. The principal indices are listed lowest first, and the birefringence is their spread.", "Tensors have x along a and y in the plane of a and b, and a Born tensor is that of the atom at its site's listed position, with a row for each direction of the field. An element's sites are numbered in the structure's order.", "The structure's stability wasn't tested in HSE06.", "The values leave out spin–orbit coupling.", "The remaining notes are on the crystal's structure and ground state.", "The gap in r²SCAN+rVV10 is typically 20 to 30% too narrow, by our tests.", "With spin–orbit coupling a gap in r²SCAN+rVV10 is usually too narrow, so it needn't be nearer the real one than the gap without."], "values": {"electronic_permittivity": 7.29, "refractive_index": 2.7, "principal_refractive_indices": [2.689, 2.689, 2.722], "birefringence": 0.033, "reflectance_below_the_gap": 0.211, "electronic_polarisability_Å3_per_formula_unit": 39.8, "electronic_permittivity_tensor": [[7.23, 0, 0], [0, 7.23, 0], [0, 0, 7.41]], "born_charges_e": [{"site": "Mg", "mean": 2.0, "tensor": [[2.08, -0.46, 0], [0.46, 2.08, 0], [0, 0, 1.84]]}, {"site": "In1", "mean": 2.7, "tensor": [[2.59, 0.62, 0], [-0.62, 2.59, 0], [0, 0, 2.92]]}, {"site": "In2", "mean": 2.72, "tensor": [[2.61, -0.43, 0], [0.43, 2.61, 0], [0, 0, 2.92]]}, {"site": "Te", "mean": -1.85, "tensor": [[-1.98, -0.28, -0.47], [-0.42, -1.66, 0.46], [-0.42, 0.36, -1.92]]}]}, "structure": {"cell": {"a": 6.28, "c": 12.486}, "sites": [["Mg", "2a", 0, 0, 0], ["In", "2b", 0, 0, 0.5], ["In", "2c", 0, 0.5, 0.25], ["Te", "8g", 0.2273, 0.273, 0.6359]], "relaxed_in": "r²SCAN+rVV10", "starting_structure": "a calculated one from the Materials Project"}, "ground_state": {"method": "r²SCAN+rVV10", "program": "dft", "energy_above_hull_meV_per_atom": 0, "magnetic_order": "none"}, "notes_on_the_results": {"notes": ["The field's first k-mesh was too coarse, so HSE06's response is from a finer one."]}, "run_times": {"this_property": ["HSE06 single point (7 atoms, 16 k-points): 11 s on 16 vCPUs (AMD EPYC).", "HSE06 DFPT permittivity and Born charges with their ground state (7 atoms, 16 k-points): 5.6 min on 16 vCPUs (AMD EPYC).", "r²SCAN DFPT permittivity and Born charges with their ground state (7 atoms, 16 k-points): 1.7 min on 4 vCPUs (AMD EPYC).", "r²SCAN DFPT permittivity and Born charges with their ground state (7 atoms, 75 k-points, 7×7×7 k-mesh for the density and further k-points of its own for the field's response): 1.9 min on 4 vCPUs (AMD EPYC 9R45).", "HSE06 DFPT permittivity and Born charges with their ground state (7 atoms, 75 k-points, further k-points of its own for the field's response): 4.4 min on 32 vCPUs (AMD EPYC).", "Together these used 4.1 vCPU-hours."]}}